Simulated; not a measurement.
{"material": "amorphous Sr₀.₆Ta₀.₄O₁.₆ on monolayer MoS₂", "family": "amorphous insulators on monolayer channels", "design": {"channel": "MoS2", "host": "Sr", "guest": "Ta", "share": 0.4, "nitrogen": 0}, "what": "one periodic stack of amorphous Sr₀.₆Ta₀.₄O₁.₆ and monolayer MoS₂, with two interfaces", "formula": "Mo12Sr24Ta16H8O68S24", "method": "A stack is periodic, with one perfect trigonal prismatic sheet of 12 formula units between the two faces of a film of the insulator. The film was melted and quenched alone by the learned potential PET-MAD, with every mass set to 25 u, and four hydrogens on each face, which extra anions balance (two H₂O in an oxide). Restraints kept it within 21 Å, the anions apart, and each hydrogen on an anion near its face. That potential, with D3's dispersion, laid the sheet on the film and set the stack's height. Then r²SCAN+rVV10 relaxed its atoms for up to about eight steps at Γ, and r²SCAN at one other k-point lined up the sheet and the film's middle by the potentials at their atoms. The insulator's edges are medians over 6 cells of the glass alone, which PET-MAD quenched and r²SCAN relaxed. They are from PBE0 with 1/ε∞ of exact exchange, in one snapshot of PET-MAD's zero-point and 300 K vibrations. The sheet is cut from the 2H crystal, as r²SCAN+rVV10 relaxes that. Its edges are the free sheet's in HSE06, each moved as spin–orbit coupling moves r²SCAN's. The code is our DFT code, but for the crystal, the spin–orbit shifts and the glass's ε∞, which are VASP's.", "check_against_measurements": {"summary": "This method failed its check, against 20 barriers for holes by photoemission on MoS₂ and WS₂ of one or more layers. A change of insulator was 1.31 eV off (root mean square), where 0.5 was allowed and predicting no change gives 1.28. The values were 1.0 eV off, and the worst, one each of TiO₂ and ZnO, 2.5 eV. Three changes of channel on silica were 0.95 eV off, against 0.57. Six conduction edges by internal photoemission were from 0.4 eV too low to 1.4 eV too high. These figures are from before hydrogen was tethered to the anions in the melt. The channel's gap, which the barrier for electrons subtracts, is unchecked, as are the density, the permittivity and the bonds.", "properties": {}}, "caveats": ["The barriers rest on the dipoles of the film's faces, which the potential and the assumed amount of hydrogen set, and the standard errors leave that out. The potential feels no long-range field, and nothing keeps a film unpolarised. So a stack's barriers are for the film's middle, between faces whose own can differ by 2 eV. An insulator that is grown on a sheet may meet it quite differently, and its screening of the sheet's gap isn't included.", "A stack has a gap if r²SCAN gives it over 0.3 eV at its one k-point. The others are averaged in, and the mean is unsound if they are the majority.", "By our own rule, a cell is partly crystallised if its cations' strongest Bragg peak is over half a perfect crystal's. Glassy ones have 0.15 to 0.4 of it, and some lie between.", "The hybrid's gaps of these glasses can miss those of real films by about 2 eV either way. Silica's is 9.9 eV against a measured 8.9 (Afanas'ev and Stesmans, 2000).", "The quick quench leaves defects in some films, such as molecules of water, or silicon with under four anions."], "this_stack": {"electron_barrier_ev": 2.963, "hole_barrier_ev": 1.112, "r2scan_gap_at_one_k_point_ev": 1.509}, "mean_of_all_stacks": {"electron_barrier_ev": 3.399, "hole_barrier_ev": 0.674, "percent_with_a_gap": 100.0}, "partly_crystallised": false, "strongest_bragg_peak_of_the_cations": 0.238, "closest_pair_across_without_hydrogen": {"atoms": "S–O", "angstrom": 3.06}, "hydrogens_on_no_anion": 0, "oxygens_with_two_or_more_hydrogens": 0, "quench_ps": 14.7, "structure_from_learned_potential": {"lattice_angstrom": [[11.0, 0.0, 0.0], [-5.5, 9.526, 0.0], [0.0, 0.0, 25.399]], "sites_fractional": [["Mo", 0.1628, 0.6708, 0.0556], ["S", 0.8245, 0.3349, 0.9952], ["S", 0.8288, 0.3373, 0.1168], ["Mo", 0.3281, 0.0027, 0.056], ["S", 0.9953, 0.6699, 0.9944], ["S", 0.9958, 0.671, 0.1165], ["Mo", 0.162, 0.1704, 0.055], ["S", 0.8268, 0.8364, 0.9952], ["S", 0.8291, 0.8374, 0.1169], ["Mo", 0.3294, 0.5039, 0.0559], ["S", 0.9944, 0.17, 0.9939], ["S", 0.9963, 0.1733, 0.1153], ["Mo", 0.4946, 0.8365, 0.0562], ["S", 0.164, 0.505, 0.9946], ["S", 0.1617, 0.5041, 0.1167], ["Mo", 0.4951, 0.3363, 0.056], ["S", 0.1627, 0.0038, 0.9942], ["S", 0.1614, 0.0041, 0.1166], ["Mo", 0.6611, 0.6702, 0.0563], ["S", 0.3293, 0.3373, 0.9945], ["S", 0.328, 0.3364, 0.1169], ["Mo", 0.8277, 0.0038, 0.0557], ["S", 0.4958, 0.6706, 0.9949], ["S", 0.4948, 0.6702, 0.1175], ["Mo", 0.6602, 0.1684, 0.0565], ["S", 0.329, 0.8372, 0.9948], ["S", 0.3278, 0.8367, 0.1171], ["Mo", 0.8278, 0.5037, 0.0559], ["S", 0.4949, 0.1685, 0.9953], ["S", 0.4943, 0.1695, 0.1174], ["Mo", 0.9954, 0.8374, 0.0553], ["S", 0.6614, 0.5041, 0.995], ["S", 0.6619, 0.5036, 0.1173], ["Mo", 0.9954, 0.3378, 0.0549], ["S", 0.6604, 0.0031, 0.995], ["S", 0.6617, 0.0033, 0.1175], ["O", 0.1882, 0.4995, 0.6697], ["Ta", 0.0446, 0.0113, 0.4596], ["Sr", 0.8009, 0.0273, 0.5226], ["Sr", 0.0982, 0.6998, 0.6684], ["Ta", 0.8409, 0.4927, 0.7485], ["Ta", 0.2177, 0.5081, 0.2839], ["O", 0.6252, 0.8249, 0.4572], ["O", 0.062, 0.3815, 0.4523], ["O", 0.3709, 0.9964, 0.291], ["Sr", 0.1597, 0.1863, 0.3224], ["O", 0.7586, 0.4066, 0.5176], ["O", 0.9761, 0.8637, 0.4061], ["O", 0.2433, 0.1005, 0.7917], ["Sr", 0.5333, 0.1906, 0.6871], ["Ta", 0.7718, 0.485, 0.5886], ["O", 0.3351, 0.2366, 0.6892], ["O", 0.3318, 0.5016, 0.4301], ["O", 0.6552, 0.0634, 0.6788], ["O", 0.1524, 0.3427, 0.2409], ["Ta", 0.4734, 0.1406, 0.3374], ["Ta", 0.2475, 0.3512, 0.6894], ["O", 0.1968, 0.6587, 0.2694], ["Sr", 0.4671, 0.9183, 0.4405], ["O", 0.0491, 0.5844, 0.7635], ["O", 0.9008, 0.1158, 0.3196], ["O", 0.9545, 0.843, 0.8847], ["O", 0.0202, 0.5821, 0.388], ["Ta", 0.6039, 0.8977, 0.6413], ["O", 0.1968, 0.6808, 0.4734], ["O", 0.8902, 0.8662, 0.5003], ["Sr", 0.1064, 0.0198, 0.7092], ["Sr", 0.4781, 0.8435, 0.2987], ["O", 0.9418, 0.6401, 0.5594], ["O", 0.552, 0.0082, 0.5764], ["O", 0.5776, 0.0486, 0.3636], ["O", 0.4171, 0.8544, 0.8062], ["O", 0.8866, 0.0358, 0.4264], ["Sr", 0.0186, 0.4558, 0.5387], ["Sr", 0.2787, 0.8805, 0.5547], ["O", 0.1896, 0.992, 0.4891], ["O", 0.9551, 0.9813, 0.7899], ["Sr", 0.9153, 0.6444, 0.4619], ["O", 0.6753, 0.8681, 0.2415], ["O", 0.6424, 0.4115, 0.7269], ["O", 0.3889, 0.4713, 0.6284], ["O", 0.8696, 0.4549, 0.643], ["O", 0.4051, 0.5798, 0.2947], ["O", 0.1933, 0.6463, 0.5843], ["O", 0.773, 0.1123, 0.8529], ["Sr", 0.1398, 0.8124, 0.3316], ["Ta", 0.179, 0.5793, 0.4121], ["Sr", 0.6993, 0.2885, 0.867], ["O", 0.2566, 0.9009, 0.7308], ["O", 0.6244, 0.8141, 0.7023], ["Ta", 0.3762, 0.1765, 0.4513], ["O", 0.8274, 0.3077, 0.7511], ["O", 0.1068, 0.1712, 0.8737], ["O", 0.5076, 0.7361, 0.5805], ["O", 0.7022, 0.637, 0.428], ["O", 0.4039, 0.2648, 0.3186], ["Sr", 0.0041, 0.2856, 0.8165], ["O", 0.6723, 0.2809, 0.3139], ["Sr", 0.9193, 0.837, 0.5938], ["Sr", 0.506, 0.491, 0.364], ["O", 0.3285, 0.0337, 0.3952], ["Sr", 0.4491, 0.3352, 0.7929], ["O", 0.9505, 0.0659, 0.2224], ["Ta", 0.2125, 0.3523, 0.4778], ["Ta", 0.7641, 0.8291, 0.414], ["O", 0.2549, 0.4624, 0.5385], ["O", 0.4967, 0.3063, 0.8823], ["Ta", 0.6469, 0.1896, 0.5416], ["Ta", 0.3266, 0.6073, 0.6126], ["O", 0.1373, 0.4258, 0.3478], ["Sr", 0.0194, 0.6612, 0.8584], ["O", 0.5905, 0.2931, 0.5945], ["Ta", 0.3358, 0.9686, 0.796], ["O", 0.7954, 0.5104, 0.8176], ["O", 0.0953, 0.2571, 0.736], ["O", 0.8793, 0.6633, 0.7073], ["O", 0.7099, 0.8234, 0.3427], ["O", 0.3172, 0.7324, 0.374], ["Sr", 0.6615, 0.9972, 0.772], ["Sr", 0.3061, 0.6569, 0.7486], ["O", 0.5119, 0.1338, 0.7875], ["O", 0.3826, 0.4856, 0.7421], ["Sr", 0.2884, 0.2033, 0.588], ["O", 0.4497, 0.1136, 0.5048], ["Sr", 0.6169, 0.5936, 0.6891], ["Ta", 0.8512, 0.954, 0.2857], ["O", 0.1595, 0.9421, 0.6184], ["O", 0.9723, 0.4301, 0.8832], ["O", 0.1161, 0.2237, 0.6356], ["O", 0.9952, 0.9188, 0.2979], ["O", 0.1991, 0.907, 0.8524], ["O", 0.8207, 0.2309, 0.5715], ["O", 0.3873, 0.7681, 0.6593], ["Ta", 0.085, 0.0155, 0.8409], ["Sr", 0.9124, 0.2531, 0.6656], ["O", 0.0711, 0.1653, 0.5099], ["Sr", 0.5443, 0.5978, 0.5149], ["O", 0.5285, 0.2924, 0.4109], ["O", 0.3768, 0.3232, 0.4967], ["O", 0.6916, 0.5985, 0.596], ["O", 0.7788, 0.9455, 0.6122], ["O", 0.6906, 0.1392, 0.4754], ["Sr", 0.8221, 0.2252, 0.3874], ["O", 0.2007, 0.1904, 0.4213], ["H", 0.6852, 0.3546, 0.2904], ["H", 0.6858, 0.8968, 0.2051], ["H", 0.9827, 0.0253, 0.1962], ["H", 0.0699, 0.2622, 0.2257], ["H", 0.9991, 0.4095, 0.9166], ["H", 0.8584, 0.8207, 0.8873], ["H", 0.7929, 0.0676, 0.8815], ["H", 0.4277, 0.2862, 0.9091]]}, "structure_after_r2scan": {"lattice_angstrom": [[11.0, 0.0, 0.0], [-5.5, 9.526, 0.0], [0.0, 0.0, 25.399]], "sites_fractional": [["Mo", 0.1199, 0.669, 0.0526], ["S", 0.7846, 0.3348, 0.9906], ["S", 0.7864, 0.3356, 0.1136], ["Mo", 0.2865, 0.0017, 0.0528], ["S", 0.9534, 0.6687, 0.9907], ["S", 0.9528, 0.6689, 0.1138], ["Mo", 0.1198, 0.1693, 0.0518], ["S", 0.7858, 0.8354, 0.9911], ["S", 0.787, 0.8363, 0.1136], ["Mo", 0.287, 0.5017, 0.0526], ["S", 0.953, 0.169, 0.9901], ["S", 0.9534, 0.1709, 0.113], ["Mo", 0.4525, 0.8349, 0.0528], ["S", 0.1215, 0.5031, 0.9914], ["S", 0.1193, 0.5014, 0.1139], ["Mo", 0.4531, 0.3351, 0.0523], ["S", 0.1207, 0.0022, 0.9909], ["S", 0.1194, 0.0026, 0.1136], ["Mo", 0.6194, 0.6686, 0.0528], ["S", 0.287, 0.3357, 0.9905], ["S", 0.2862, 0.3346, 0.1138], ["Mo", 0.7867, 0.0031, 0.0522], ["S", 0.4532, 0.6687, 0.9912], ["S", 0.4527, 0.6683, 0.1144], ["Mo", 0.619, 0.1683, 0.0525], ["S", 0.2865, 0.8354, 0.9911], ["S", 0.2861, 0.835, 0.1144], ["Mo", 0.786, 0.5023, 0.0522], ["S", 0.4521, 0.1672, 0.9911], ["S", 0.4531, 0.1689, 0.1142], ["Mo", 0.9533, 0.8355, 0.0521], ["S", 0.6194, 0.5027, 0.9909], ["S", 0.6196, 0.5017, 0.114], ["Mo", 0.9528, 0.3357, 0.0518], ["S", 0.6187, 0.0015, 0.991], ["S", 0.6199, 0.0021, 0.1141], ["O", 0.2174, 0.5263, 0.6726], ["Ta", 0.0548, 0.0137, 0.4692], ["Sr", 0.7844, 0.993, 0.5299], ["Sr", 0.1096, 0.691, 0.6634], ["Ta", 0.8361, 0.4733, 0.7341], ["Ta", 0.2402, 0.5121, 0.2878], ["O", 0.643, 0.8153, 0.4579], ["O", 0.0906, 0.3957, 0.4556], ["O", 0.3942, 0.9981, 0.2916], ["Sr", 0.1815, 0.1884, 0.3273], ["O", 0.7949, 0.4037, 0.5289], ["O", 0.9901, 0.8624, 0.4147], ["O", 0.2585, 0.1137, 0.797], ["Sr", 0.4981, 0.1597, 0.6797], ["Ta", 0.7896, 0.4827, 0.5996], ["O", 0.3214, 0.235, 0.6871], ["O", 0.3594, 0.5046, 0.4283], ["O", 0.6437, 0.0571, 0.6842], ["O", 0.1764, 0.344, 0.2457], ["Ta", 0.4928, 0.1403, 0.3391], ["Ta", 0.2446, 0.3579, 0.6904], ["O", 0.2211, 0.6616, 0.2693], ["Sr", 0.4888, 0.916, 0.4415], ["O", 0.0363, 0.5909, 0.7531], ["O", 0.9199, 0.1125, 0.3216], ["O", 0.9553, 0.8492, 0.8871], ["O", 0.0468, 0.5983, 0.3956], ["Ta", 0.5967, 0.8955, 0.6449], ["O", 0.2506, 0.7091, 0.4732], ["O", 0.9175, 0.8712, 0.5132], ["Sr", 0.1192, 0.0193, 0.7136], ["Sr", 0.5005, 0.8454, 0.2982], ["O", 0.9592, 0.6377, 0.5734], ["O", 0.5601, 0.0018, 0.5792], ["O", 0.5974, 0.0484, 0.3648], ["O", 0.4226, 0.8614, 0.8127], ["O", 0.8984, 0.029, 0.4323], ["Sr", 0.0273, 0.3988, 0.5501], ["Sr", 0.2928, 0.8783, 0.558], ["O", 0.2111, 0.0015, 0.4928], ["O", 0.9679, 0.9745, 0.7916], ["Sr", 0.9417, 0.6463, 0.4735], ["O", 0.6984, 0.8642, 0.2425], ["O", 0.6397, 0.3945, 0.7091], ["O", 0.3977, 0.4719, 0.631], ["O", 0.8834, 0.4303, 0.6524], ["O", 0.4271, 0.579, 0.2981], ["O", 0.1976, 0.6259, 0.5774], ["O", 0.7906, 0.1231, 0.8544], ["Sr", 0.1642, 0.8158, 0.3346], ["Ta", 0.2049, 0.5904, 0.4157], ["Sr", 0.7139, 0.2995, 0.8553], ["O", 0.2697, 0.9076, 0.7346], ["O", 0.5869, 0.7976, 0.7086], ["Ta", 0.3913, 0.1696, 0.4536], ["O", 0.8297, 0.3012, 0.7559], ["O", 0.1074, 0.1757, 0.8767], ["O", 0.5278, 0.7349, 0.5835], ["O", 0.7293, 0.6345, 0.4321], ["O", 0.4253, 0.2659, 0.3197], ["Sr", 0.022, 0.2977, 0.8168], ["O", 0.6936, 0.2823, 0.3165], ["Sr", 0.9216, 0.8234, 0.6074], ["Sr", 0.536, 0.4918, 0.3643], ["O", 0.3421, 0.031, 0.3949], ["Sr", 0.4759, 0.3494, 0.7879], ["O", 0.973, 0.0606, 0.2214], ["Ta", 0.24, 0.3575, 0.4747], ["Ta", 0.7866, 0.824, 0.4147], ["O", 0.2916, 0.4675, 0.5369], ["O", 0.5251, 0.334, 0.8804], ["Ta", 0.6633, 0.1888, 0.5442], ["Ta", 0.3386, 0.6052, 0.6086], ["O", 0.1523, 0.4309, 0.3508], ["Sr", 0.9987, 0.6685, 0.8404], ["O", 0.6057, 0.2881, 0.5962], ["Ta", 0.3447, 0.9767, 0.8002], ["O", 0.7745, 0.5074, 0.7996], ["O", 0.0874, 0.2452, 0.7333], ["O", 0.868, 0.6469, 0.6841], ["O", 0.7368, 0.8178, 0.3429], ["O", 0.3391, 0.7314, 0.3717], ["Sr", 0.6633, 0.0043, 0.7763], ["Sr", 0.3396, 0.6821, 0.7453], ["O", 0.5212, 0.1392, 0.7882], ["O", 0.3762, 0.4806, 0.7455], ["Sr", 0.2777, 0.2092, 0.587], ["O", 0.4711, 0.105, 0.5042], ["Sr", 0.6162, 0.5937, 0.6841], ["Ta", 0.876, 0.9539, 0.2865], ["O", 0.1746, 0.9541, 0.6223], ["O", 0.9751, 0.4542, 0.8748], ["O", 0.1202, 0.2694, 0.6284], ["O", 0.0225, 0.9245, 0.301], ["O", 0.2001, 0.909, 0.8551], ["O", 0.82, 0.1994, 0.5783], ["O", 0.3833, 0.7847, 0.6481], ["Ta", 0.0954, 0.0228, 0.8445], ["Sr", 0.8977, 0.2167, 0.6698], ["O", 0.0879, 0.1773, 0.5129], ["Sr", 0.5628, 0.5899, 0.5155], ["O", 0.5458, 0.284, 0.4126], ["O", 0.3982, 0.3199, 0.4977], ["O", 0.6947, 0.5838, 0.5928], ["O", 0.7813, 0.9381, 0.6258], ["O", 0.7163, 0.1399, 0.479], ["Sr", 0.8405, 0.2221, 0.3912], ["O", 0.2172, 0.1916, 0.4248], ["H", 0.7065, 0.3541, 0.2919], ["H", 0.7142, 0.8829, 0.2053], ["H", 0.0266, 0.0312, 0.2003], ["H", 0.0938, 0.2688, 0.2286], ["H", 0.0087, 0.4496, 0.9093], ["H", 0.8622, 0.8366, 0.8876], ["H", 0.8135, 0.0846, 0.8843], ["H", 0.4449, 0.3075, 0.9026]]}, "definitions": "The barrier for holes is the channel's valence edge less the insulator's, and that for electrons is the insulator's conduction edge less the channel's. By our own rule, the glass's valence edge passes over one filled level for every 20 anions, which in oxides usually puts it 0.2 to 0.7 eV under the highest, and with nitrogen can put it further. Its conduction edge passes over up to as many empty levels that are spread over fewer than ten atoms.", "run_times": ["r²SCAN and HSE06 on the channel in our DFT code, 2 runs (3 to 12 atoms): 8 to 30 s each on 16 vCPUs (AMD EPYC, Intel Xeon).", "melt, quench and vibrations of the glass with PET-MAD, 6 runs (104 atoms): 2,223 to 2,954 s each on 4 vCPUs (AMD EPYC).", "r²SCAN relaxation of the glass in our DFT code, 6 runs (104 atoms): 167 to 684 s each on 16 vCPUs (AMD EPYC).", "levels of the glass in our DFT code, once with HSE06 and twice with dielectric-dependent PBE0, 6 runs (104 atoms): 292 to 450 s each on 16 vCPUs (AMD EPYC).", "melt and quench of the film with PET-MAD, 16 runs (116 atoms): 788 to 2,060 s each on 4 vCPUs (AMD EPYC, Intel Xeon).", "relaxation of the sheet on the film with PET-MAD and D3, 16 runs (152 atoms): 304 to 1,054 s each on 4 vCPUs (AMD EPYC, Intel Xeon).", "r²SCAN+rVV10 relaxation of the stack in our DFT code, 16 runs (152 atoms): 74 to 151 s each on 16 vCPUs (AMD EPYC, Intel Xeon)."]}